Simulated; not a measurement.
{"formula": "CaGeIrO6", "space_group": "P-31c", "property": "magnetic ordering temperature, exchange couplings and magnons", "method": {"name": "r²SCAN linear response, with a classical Monte Carlo", "program": "The DFT code and UppASD 6.0.2", "known_error": "On insulators it came within a fifth of the measured ordering temperature for 10 of 16 in our first test, but within a quarter for only 3 of 11 in a second, where it gave 0.5 to 5 times the measured one."}, "notes": ["These values belong to the calculated collinear order, which may well not be the real one, and another order would have others.", "The spins are turned slightly, with all the electrons free to relax, and the energy is mapped on E = −Σ J e·e over pairs of unit vectors, so a positive J favours parallel spins.", "The response is on a k-mesh of 64 points, with 372 empty bands and a smearing of 0.05 eV.", "The model leaves out anisotropy, which can hold a collinear order against a small gain.", "The Curie–Weiss temperature is much rougher than an ordering temperature, and can have the wrong sign where couplings compete.", "A coupling's neighbours are the number of such pairs that an atom of its first site has, on average.", "With the same couplings, quantum spins S would have mean-field and Curie–Weiss temperatures (S + 1)/S times as large as these classical ones.", "The values leave out spin–orbit coupling.", "The remaining notes are on the crystal's structure and ground state.", "The magnetic orders were compared without spin–orbit coupling, which is strong on Ir, and can change which is lowest.", "r²SCAN can choose the wrong magnetic order, or give one to a crystal that really has none."], "caution": "Some of these results are doubtful; see the notes after them.", "values": {"neel_temperature_K": null, "mean_field_temperature_K": null, "curie_weiss_temperature_K": -354, "model_keeps_the_order": false, "magnon_bandwidth_meV": null, "mean_spins_with_what_they_induce_μB": {"Ir": 2.76}, "chief_couplings": [{"pair": "Ir–Ir", "distance_Å": 5.05, "neighbours": 6, "spins": "67% opposed", "J_meV": -14.7}, {"pair": "Ir–Ir", "distance_Å": 5.81, "neighbours": 4, "spins": "half opposed", "J_meV": -0.7}, {"pair": "Ir–Ir", "distance_Å": 5.81, "neighbours": 2, "spins": "parallel", "J_meV": -0.1}, {"pair": "Ir–Ir", "distance_Å": 8.75, "neighbours": 4, "spins": "opposed", "J_meV": -0.3}, {"pair": "Ir–Ir", "distance_Å": 8.75, "neighbours": 2, "spins": "parallel", "J_meV": -0.13}]}, "structure": {"cell": {"a": 5.053, "c": 10.042}, "sites": [["Ca", "2b", 0, 0, 0], ["Ge", "2c", "1/3", "2/3", 0.25], ["Ir", "2d", "2/3", "1/3", 0.25], ["O", "12i", 0.0046, 0.3711, 0.1462]], "relaxed_in": "r²SCAN", "starting_structure": "a calculated one from the Alexandria database"}, "ground_state": {"method": "r²SCAN", "program": "dft", "energy_above_hull_meV_per_atom": 12, "magnetic_order": "antiferromagnetic", "kind_of_order_is_decided_in_this_method": false}, "notes_on_the_results": {"notes": ["In this calculation it is an insulator. The moment on O (0.19 μB) counts as induced, and not as a spin.", "All of one atom's couplings add up to: Ir +21.4 meV. In such a sum each counts as positive where it favours this order. The model fades them out between 7 and 14 Å, and each sum is of the faded ones, though the chief couplings are given whole. Pairs that the crystal's symmetry relates have different couplings in this order, which no Heisenberg model on a rigid lattice would give. The couplings are therefore averaged, and then add up to: Ir +31.2 meV. In the model, parallel spins lie 61 meV per spin above this order, with the structure held.", "Cooled in UppASD, the model ends in a spiral or canted state, 5.5 meV per spin below this order. That gain is 26.0% of the cooled state's energy. In that state the Ir–Ir pairs at 5.05 Å that are parallel in this order have a mean cosine of −0.50, and the Ir–Ir pairs at 5.05 Å that are opposed in this order have a mean cosine of −0.50. That is for the averaged couplings. With those that were calculated, a small turn lowers this order's energy markedly, so a canted state or another order may lie lower.", "In a classical Monte Carlo (UppASD) the cooled state orders at 47 K, against 163 K in mean field. Since that state isn't the collinear order that was calculated, neither of its temperatures is given as a value. Couplings from small turns may not hold so far from the calculated order, so they suggest only that turning some spins would lower it. In two directions or three the order has next to no stiffness against a slow twist, since its couplings are weak there, or cancel. The Monte Carlo's figure then rests on what little holds the order together, and on the shape of the sample that was simulated, so it isn't given as a value. Whether and where the real crystal orders would also depend on quantum fluctuations and on the anisotropy, which is left out.", "The remaining notes are on the crystal's structure and ground state.", "The magnetic order is undecided, since the states that were compared may fill their orbitals differently.", "Without a U, the gap in r²SCAN of a compound with moments on an open d shell can be several times too narrow."]}, "run_times": {"this_property": ["r²SCAN single point (36 atoms, 45 k-points, spin-polarised, light settings): 17 s on 16 vCPUs (AMD EPYC).", "r²SCAN single point with exchange couplings (36 atoms, 64 k-points, spin-polarised): 18 min on 16 vCPUs (AMD EPYC).", "UppASD, classical Heisenberg Monte Carlo temperature scan with the model's ground state (4 spins and 220 couplings per cell, supercells of some thousands of spins): 47 s on 16 vCPUs (AMD EPYC).", "Together these used 5.2 vCPU-hours."]}}